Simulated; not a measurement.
{"formula": "BiNiB3O7", "space_group": "Aem2", "property": "electronic permittivity and Born charges", "method": {"name": "HSE06 perturbation theory, with the ions held, on the structure from r²SCAN+U (U = 2.4 eV on Ni), in its magnetic order", "program": "dft", "known_error": "In our tests of HSE06 on 15 magnetic insulators, beside four in which it gave no value or didn't finish, the electronic permittivity was typically 6% from the measured one, and no crystal's mean error was much over 10%, except in two compounds of Eu, whose values were 20 and 51% too high."}, "notes": ["The indices and the reflectance, at normal incidence, hold well below the gap and above the vibrations, and the polarisability is by Clausius and Mossotti's relation. A single permittivity is a mean over directions, and the single index and the reflectance follow from the mean electronic permittivity. The principal indices are listed lowest first, and the birefringence is their spread.", "Tensors have x along a and y in the plane of a and b, and a Born tensor is that of the atom at its site's listed position, with a row for each direction of the field. An element's sites are numbered in the structure's order.", "The structure's stability wasn't tested in HSE06.", "The values leave out spin–orbit coupling.", "The remaining notes are on the crystal's structure and ground state.", "In our tests on oxides of divalent Mn or Ni, the gap in r²SCAN with a U was mostly too narrow, by up to 1.8 eV.", "With spin–orbit coupling a gap in r²SCAN+U is usually too narrow, so it needn't be nearer the real one than the gap without.", "r²SCAN+U can choose the wrong magnetic order, or give one to a crystal that really has none."], "caution": "Some of these results are doubtful; see the notes after them.", "values": {"electronic_permittivity": 3.91, "refractive_index": 1.98, "principal_refractive_indices": [1.945, 1.99, 1.995], "birefringence": 0.05, "reflectance_below_the_gap": 0.108, "electronic_polarisability_Å3_per_formula_unit": 13.0, "electronic_permittivity_tensor": [[3.96, 0, 0], [0, 3.98, 0], [0, 0, 3.78]], "born_charges_e": [{"site": "Bi", "mean": 4.35, "tensor": [[3.83, 0, -0.19], [0, 4.5, 0], [-0.23, 0, 4.72]]}, {"site": "Ni", "mean": 2.06, "tensor": [[2.36, -0.16, 0], [-0.09, 2.27, 0], [0, 0, 1.55]]}, {"site": "B1", "mean": 2.76, "tensor": [[2.61, -0.06, 0], [-0.02, 2.87, 0], [0, 0, 2.81]]}, {"site": "B2", "mean": 2.51, "tensor": [[3.05, -0.16, 0.01], [0.29, 2.33, 0], [-0.29, -0.21, 2.15]]}, {"site": "O1", "mean": -2.1, "tensor": [[-2.12, 0, -0.45], [0, -2.36, 0], [-0.36, 0, -1.83]]}, {"site": "O2", "mean": -2.01, "tensor": [[-2.57, 0.18, -0.27], [0.31, -1.85, 0.45], [-0.35, 0.35, -1.62]]}, {"site": "O3", "mean": -2.0, "tensor": [[-2.0, 0.37, 0.18], [0.31, -2.08, -0.41], [0.21, -0.45, -1.91]]}, {"site": "O4", "mean": -2.03, "tensor": [[-1.81, 0.31, -0.11], [0.17, -2.04, 0.34], [0.01, 0.27, -2.24]]}]}, "structure": {"cell": {"a": 4.601, "b": 11.88, "c": 8.082}, "sites": [["Bi", "4c", 0.0448, 0.25, 0], ["Ni", "4a", 0, 0, 0.2003], ["B", "4b", 0.5, 0, 0.4455], ["B", "8d", 0.451, 0.1339, 0.6937], ["O", "4c", 0.3201, 0.25, 0.6858], ["O", "8d", 0.2417, 0.1389, 0.1899], ["O", "8d", 0.3114, 0.0729, 0.5497], ["O", "8d", 0.3224, 0.0767, 0.8427]], "relaxed_in": "r²SCAN+U (U = 2.4 eV on Ni)", "starting_structure": "a guess, made by putting other elements into another crystal's structure, and relaxing or resizing it with learned potentials"}, "ground_state": {"method": "r²SCAN+U", "program": "dft", "energy_above_hull_meV_per_atom": 0, "magnetic_order": "antiferromagnetic"}, "notes_on_the_results": {"notes": ["Those differ slightly, which adds to the error of any difference between the runs, and can by itself fail a check.", "The field's k-mesh was a little too coarse. So HSE06's response is corrected by half of the change that PBEsol+U shows from that mesh to a converged one, since HSE06's electronic permittivity changed by about that share in our tests. Uncorrected, the mean electronic permittivity is 3.88.", "The remaining notes are on the crystal's structure and ground state.", "The ground state's band edges weren't searched for again with spin–orbit coupling, so its gap with that may be too wide."]}, "run_times": {"this_property": ["HSE06 single point (48 atoms, 8 k-points, spin-polarised): 47 s on 16 vCPUs (AMD EPYC).", "HSE06 DFPT permittivity and Born charges with their ground state (48 atoms, 8 k-points, spin-polarised): 41 min on 32 vCPUs (AMD EPYC).", "PBEsol+U single point (48 atoms, 3×3×3 k-mesh, spin-polarised): 33 s on 4 vCPUs (AMD EPYC).", "PBEsol+U single point (48 atoms, 96 k-points, spin-polarised): 36 s on 16 vCPUs (AMD EPYC).", "PBEsol+U single point with band energies, 3 runs (48 atoms, 96 k-points, spin-polarised): from 45 s (bands at 20 k-points) to 89 s (bands at 56 k-points) on 16 vCPUs (AMD EPYC), summing to 3.0 min.", "PBEsol+U DFPT permittivity and Born charges with their ground state (48 atoms, 8 k-points, spin-polarised): 4.2 min on 16 vCPUs (AMD EPYC).", "PBEsol+U DFPT permittivity and Born charges with their ground state (48 atoms, 45 k-points, further k-points of its own for the field's response, spin-polarised): 1.9 min on 16 vCPUs (AMD EPYC).", "Together these used 25 vCPU-hours."]}}